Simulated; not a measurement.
{"film": "amorphous In–Ga–Zn oxide (In:Ga:Zn = 1:1:2)", "defect": "an oxygen vacancy", "method": "Plane-wave PAW DFT in VASP 6.6.1, with the potentials In_d, Ga_d_GW, Zn, O and H, at 450 eV, in a periodic amorphous cell of about 72 metal atoms, made self-consistent at the one k-point (¼, ¼, ¼). Each run begins with a rough one in PBEsol, which in a charged cell gives a BRMIX warning, as it starts from neutral atoms. Every run is a single point at a structure that r²SCAN relaxed in our DFT code, in a cell that a learned potential had quenched. A defect's structure is a minimum from a search about one site. It needn't be the lowest there, nor its charge the stable one. The cell has one defect for about 100 O, and a uniform background cancels any charge. Its O are matched to the perfect film's by the least movement, which also names any vacant site, and a distance from the defect is from the nearest of that site and its H. The O K edge is the absorption of X-rays by one O's 1s electron, in the dipole approximation, as the mean of three polarisations. The cell is made self-consistent, without spin, with a whole 1s electron or half of one taken from that O and from the cell, in the meta-GGA r²SCAN or LAK. With that density held, the empty levels are found at four special k-points. A line's energy is its level, plus the cost in total energy of the whole hole in the same functional, plus one constant for each method, which puts crystalline ZnO's highest peak at 537.6 eV, the median of seven published spectra, which span 1.1 eV. Lines are Gaussians, 1 eV wide at half height, and there are no vibrations or excitations of a second electron. Everything is for 528 to 548 eV. The edge is where the cross-section first reaches 0.25 Mb, the mean energy is weighted by it, and a peak is a maximum that stands out by 3% of the highest. An initial-state shift is the depth of r²SCAN's 1s level with no hole, less the mean in the perfect cell. For that, the levels of the half of the atoms that lie furthest from the defect are aligned with the perfect cell's. The O is the hydroxyl's, or at a vacancy the one within 4 Å whose level the vacancy changes most, up or down. It's compared with the O at the same site of the perfect film. A film's spectrum would be the mean over all its O. The initial-state shifts aren't corrected for the charged defect's periodic images or background. In, Ga and Zn count as bonded to O within 2.65, 2.35 and 2.5 Å, and to H within 2.45, 2.2 and 2.25, and H to O within 1.3.", "film's_making": "The film is modelled by 8 cubic, periodic and stoichiometric cells of 162 atoms, with no surface and no hydrogen of their own. A learned potential cooled each from a melt, at 30 K/ps from 1,900 to 700 K, at no pressure. Most compositions were cooled more slowly, but those like this one then tend to crystallise. r²SCAN relaxed the cells to zero pressure, though a cube keeps a shear stress of about 1 GPa, and aged them: it put a vacancy (neutral, and +2) or a proton at each O, or a hydride beside each metal atom, relaxed, undid that and relaxed again, and kept any form that was over 0.04 eV lower with no O–O or metal–metal bond. A wider search can still find lower ones. A sputtered or ALD film isn't made so, and its structure may differ.", "known_errors": "At three sites in r²SCAN with a whole hole, a 3×3×3 mesh in place of the four k-points changed the cross-section by 1% on average, and moved the edge and peaks by at most 0.1 eV, though a faint peak can come or go. No larger cell was tried, and no second code has repeated a spectrum.", "lab_check": "Six measured peaks of crystalline β-Ga₂O₃, In₂O₃ and Mg(OH)₂ were compared with our nearest ones. On the scale that we had fixed beforehand, from the highest peaks of ZnO and MgO, r²SCAN's with a whole hole were 1.0 eV off on average, or 30% of the peaks' spacing, which misses our bar of 15%. That matched different peaks of MgO, so after seeing the spectra we set the scale here on ZnO alone. On it the miss is 0.5 eV (15%) with a whole hole in either functional, which is no fresh test. Half a hole does as well on the oxides, but gives no separate first peak in the hydroxide. The heights weren't checked, and we found no measured spectrum of a film like these or of a defect.", "series": "O K edges: oxygen vacancies in amorphous In–Ga–Zn oxide (In:Ga:Zn = 1:1:2)", "cell": {"name": "cell 7, site 108", "atoms_with_no_defect": "In18 Ga18 Zn36 O90", "side_Å": 12.91, "film's_density_g/cm³": 5.67}, "charge": "+2", "metals_about_the_vacant_site_in_the_perfect_film": "GaZn2", "atoms_within_4_Å_of_the_defect_or_described_below,_by_their_numbers_in_this_cell,_xyz_in_Å": "the vacant site: 0.00 0.00 0.00; Zn 52: -0.04 2.37 -0.21; Zn 58: -1.64 0.77 1.79; O 120: -1.30 2.10 -1.55; O 85: -0.64 2.44 1.56; O 153: -0.95 -2.55 -1.16; O 101: 1.40 -1.43 2.19; Ga 35: -0.09 -1.70 -2.52; Zn 67: -2.24 -2.18 0.30; Ga 18: -2.10 0.71 -2.42; O 106: -3.11 -0.30 -1.26; O 90: -0.76 -0.22 -3.32; O 86: 1.63 2.92 -0.82; O 110: -3.03 -0.84 1.45; Ga 21: -0.18 -1.91 2.91; O 84: 1.73 -2.00 -2.30; O 160: -1.19 -0.41 3.28; Zn 51: 2.18 0.06 3.08; O 143: 3.72 -0.16 -0.64; O 140: -1.25 -3.09 1.85; O 72: -3.28 1.76 1.35; In 5: 3.38 1.89 -0.99", "about_this_form": ["The perfect film here is a lower form of the cell, to which the search for this defect led."], "O": "atom 85", "is": "the most changed O within 4 Å", "neighbours_(and_how_many_O_each_metal_has)": "Zn at 1.87 Å (3 O), Zn at 1.96 Å (4 O), Zn at 1.97 Å (5 O), In at 2.26 Å (5 O)", "from_the_defect_Å": 2.96, "in_the_perfect_film": "Zn at 1.85 Å (3 O), Zn at 2.02 Å (4 O), Zn at 2.02 Å (4 O), In at 2.14 Å (5 O)", "moved_from_there_Å": 0.31, "initial-state_shift_in_r²SCAN_eV": 0.55, "of_which_the_change_from_the_perfect_film_eV": 0.63, "absorption_in_the_perfect_film": {"cross-section_in_Mb_at_every_0.5_eV_from_528_eV": {"r²SCAN, whole hole": "0.00 0.00 0.00 0.00 0.00 0.01 0.03 0.08 0.17 0.33 0.56 0.81 0.96 1.00 0.95 0.85 0.86 0.86 0.87 0.88 0.83 0.72 0.64 0.57 0.49 0.46 0.46 0.44 0.48 0.48 0.43 0.40 0.40 0.38 0.36 0.36 0.36 0.36 0.36 0.39 0.41", "r²SCAN, half a hole": "0.00 0.00 0.00 0.00 0.01 0.02 0.06 0.12 0.21 0.31 0.48 0.69 0.89 0.96 0.89 0.87 0.93 0.96 0.99 1.08 1.10 0.98 0.86 0.73 0.65 0.62 0.57 0.59 0.62 0.57 0.51 0.51 0.51 0.45 0.43 0.43 0.42 0.42 0.43 0.45 0.44", "LAK, whole hole": "0.00 0.00 0.00 0.00 0.00 0.01 0.04 0.10 0.22 0.41 0.65 0.88 0.99 0.97 0.83 0.76 0.81 0.82 0.81 0.82 0.77 0.68 0.62 0.54 0.46 0.45 0.45 0.44 0.46 0.45 0.40 0.38 0.38 0.37 0.35 0.36 0.36 0.35 0.36 0.40 0.41"}, "peaks_in_eV_(and_Mb)": {"r²SCAN, whole hole": "534.5 (1.00), 537.4 (0.88), 542.2 (0.49)", "r²SCAN, half a hole": "534.4 (0.96), 537.8 (1.11), 541.9 (0.62)", "LAK, whole hole": "534.2 (1.00), 536.3 (0.82)"}, "edge_eV": {"r²SCAN, whole hole": 532.27, "r²SCAN, half a hole": 532.23, "LAK, whole hole": 532.11}, "mean_energy_eV": {"r²SCAN, whole hole": 538.74, "r²SCAN, half a hole": 539.05, "LAK, whole hole": 538.65}}, "absorption_with_the_defect": {"cross-section_in_Mb_at_every_0.5_eV_from_528_eV": {"r²SCAN, whole hole": "0.00 0.00 0.00 0.00 0.00 0.01 0.05 0.16 0.36 0.63 0.75 0.81 0.85 0.91 0.97 0.91 0.81 0.74 0.67 0.62 0.55 0.46 0.42 0.46 0.50 0.47 0.46 0.49 0.52 0.56 0.58 0.57 0.57 0.57 0.49 0.41 0.38 0.36 0.36 0.41 0.45", "r²SCAN, half a hole": "0.00 0.00 0.00 0.00 0.00 0.01 0.05 0.17 0.42 0.65 0.74 0.76 0.80 0.91 1.01 1.03 1.03 0.93 0.86 0.79 0.67 0.57 0.57 0.60 0.55 0.53 0.55 0.57 0.61 0.65 0.64 0.66 0.72 0.68 0.59 0.53 0.46 0.42 0.46 0.51 0.48", "LAK, whole hole": "0.00 0.00 0.00 0.00 0.00 0.03 0.13 0.27 0.47 0.63 0.71 0.79 0.83 0.95 0.94 0.82 0.74 0.68 0.62 0.57 0.50 0.44 0.40 0.45 0.47 0.43 0.45 0.47 0.51 0.54 0.56 0.55 0.56 0.55 0.46 0.40 0.38 0.36 0.37 0.41 0.42"}, "peaks_in_eV_(and_Mb)": {"r²SCAN, whole hole": "535.0 (0.97), 539.9 (0.51), 544.2 (0.58)", "r²SCAN, half a hole": "535.8 (1.04), 539.4 (0.60), 544.1 (0.72), 547.5 (0.52)", "LAK, whole hole": "534.7 (0.97), 539.8 (0.48), 544.2 (0.57)"}, "edge_eV": {"r²SCAN, whole hole": 531.76, "r²SCAN, half a hole": 531.69, "LAK, whole hole": 531.45}, "mean_energy_eV": {"r²SCAN, whole hole": 538.87, "r²SCAN, half a hole": 539.11, "LAK, whole hole": 538.76}}, "change_from_the_perfect_film_eV": {"edge": {"r²SCAN, whole hole": -0.51, "r²SCAN, half a hole": -0.54, "LAK, whole hole": -0.66}, "mean energy": {"r²SCAN, whole hole": 0.13, "r²SCAN, half a hole": 0.06, "LAK, whole hole": 0.11}}, "run_times": ["r²SCAN ground state, with core levels and field gradients, in VASP, 2 runs (161 to 162 atoms): 584 to 864 s each on 16 vCPUs (AMD EPYC).", "r²SCAN single point with a core hole, and its absorption at that density, in VASP, 2 runs (161 to 162 atoms): 2,236 to 2,913 s each on 16 vCPUs (AMD EPYC, Intel Xeon).", "r²SCAN single point with half a core hole, and its absorption at that density, in VASP, 2 runs (161 to 162 atoms): 1,521 to 1,558 s each on 16 vCPUs (AMD EPYC, Intel Xeon).", "LAK single point with a core hole, and its absorption at that density, in VASP, 2 runs (161 to 162 atoms): 2,426 to 3,202 s each on 16 vCPUs (Intel Xeon).", "LAK ground state, with core levels and field gradients, in VASP, 2 runs (161 to 162 atoms): 556 to 1,030 s each on 16 vCPUs (Intel Xeon)."]}